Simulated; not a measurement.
{"formula": "Mn2SiO4", "space_group": "Pnma", "property": "dielectric response", "method": {"name": "r²SCAN+U (U = 1.7 eV on Mn) finite displacements for the vibrations and the Born charges, by forces and Berry phases, and HSE06 perturbation theory for the electronic permittivity, at 0 K, in its magnetic order", "program": "dft", "known_error": "In our tests of this method on magnetic insulators in which HSE06 gave a value, most of them with a U, the electronic permittivity was typically 5% from the measured one (12 crystals, whose mean errors reached 10%), and the static one typically 7% (15, many measured at room temperature, whose mean errors reached 21%)."}, "notes": ["Perturbation theory here doesn't take r²SCAN with spin, so the electronic permittivity is HSE06's, on the same structure.", "The indices and the reflectance, at normal incidence, hold well below the gap and above the vibrations, and the polarisability is by Clausius and Mossotti's relation. A single permittivity is a mean over directions, and the single index and the reflectance follow from the mean electronic permittivity. The principal indices are listed lowest first, and the birefringence is their spread.", "Tensors have x along a and y in the plane of a and b, and a Born tensor is that of the atom at its site's listed position, with a row for each direction of the field. An element's sites are numbered in the structure's order.", "The listed frequencies are harmonic, at Γ and transverse, with each degenerate set given once. Stability away from Γ wasn't calculated.", "The remaining notes are on the crystal's structure and ground state.", "In our tests on oxides of divalent Mn or Ni, the gap in r²SCAN with a U was mostly too narrow, by up to 1.8 eV.", "r²SCAN+U can choose the wrong magnetic order, or give one to a crystal that really has none."], "structure": {"cell": {"a": 10.586, "b": 6.273, "c": 4.903}, "sites": [["Mn", "4a", 0, 0, 0], ["Mn", "4c", 0.219, 0.25, 0.486], ["Si", "4c", 0.4034, 0.25, 0.9269], ["O", "4c", 0.0467, 0.25, 0.7105], ["O", "4c", 0.4063, 0.25, 0.2575], ["O", "8d", 0.164, 0.5415, 0.2867]], "relaxed_in": "r²SCAN+U (U = 1.7 eV on Mn)", "starting_structure": "a measured one from the Crystallography Open Database"}, "values": {"static_permittivity": 9.62, "electronic_permittivity": 3.25, "ionic_permittivity": 6.37, "refractive_index": 1.8, "principal_refractive_indices": [1.778, 1.808, 1.819], "birefringence": 0.041, "reflectance_below_the_gap": 0.082, "electronic_polarisability_Å3_per_formula_unit": 8.32, "static_permittivity_tensor": [[10.6, 0, 0], [0, 9.51, 0], [0, 0, 8.78]], "electronic_permittivity_tensor": [[3.16, 0, 0], [0, 3.27, 0], [0, 0, 3.31]], "born_charges_e": [{"site": "Mn1", "mean": 2.31, "tensor": [[2.03, -0.37, 0.12], [-0.38, 2.38, -0.27], [0.09, -0.17, 2.53]]}, {"site": "Mn2", "mean": 2.43, "tensor": [[2.65, 0, 0.04], [0, 2.51, 0], [-0.02, 0, 2.12]]}, {"site": "Si", "mean": 2.99, "tensor": [[2.63, 0, 0.02], [0, 2.95, 0], [-0.04, 0, 3.4]]}, {"site": "O1", "mean": -1.94, "tensor": [[-2.19, 0, 0.02], [0, -1.75, 0], [0.02, 0, -1.87]]}, {"site": "O2", "mean": -1.95, "tensor": [[-1.59, 0, -0.04], [0, -1.63, 0], [-0.06, 0, -2.64]]}, {"site": "O3", "mean": -1.92, "tensor": [[-1.76, 0.25, 0.06], [0.24, -2.23, 0], [0.01, 0.05, -1.77]]}], "infrared_active_frequencies_cm-1": [99, 101, 136, 151, 162, 168, 168, 175, 180, 218, 229, 241, 263, 277, 281, 312, 322, 328, 334, 341, 424, 433, 452, 464, 489, 491, 540, 549, 811, 816, 845, 861, 909, 938, 945], "permittivity_that_each_adds": [0.02, 0.09, 0.01, 0.01, 0.75, 0.13, 0.05, 0.09, 0.47, 0.01, 0.25, 0.6, 0.5, 1.09, 0.83, 0.04, 0.05, 0.01, 0.07, 0.15, 0.02, 0.01, 0.06, 0.21, 0.01, 0.12, 0.17, 0.0, 0.04, 0.0, 0.13, 0.21, 0.04, 0.15, 0.0], "other_optical_frequencies_cm-1": [51, 110, 116, 120, 126, 141, 149, 165, 176, 182, 199, 216, 243, 244, 248, 264, 269, 274, 281, 283, 290, 298, 298, 302, 310, 374, 382, 385, 395, 418, 466, 502, 533, 542, 544, 561, 575, 807, 816, 838, 841, 868, 884, 893, 934, 944], "highest_polar_longitudinal_frequency_cm-1": 1027}, "measured": ["The measured refractive index is 1.768, for light of 656 nm polarised along a, the least index, by the double-variation immersion method, on small synthetic crystals (Greer, American Mineralogist, 1932). In this crystal's measurements the axes have been renamed where needed, so that they should be the calculated cell's. The papers may name them otherwise.", "The measured birefringence is 0.0423, for light of 589 nm, optically negative, by the double-variation immersion method, on small synthetic crystals (Greer, American Mineralogist, 1932).", "An index that is measured with visible or near-infrared light lies above its long-wavelength limit, and the more so the nearer the light is to the gap.", "Measured: refractive index 1.807 (tephroite, natural mineral).", "Measured: size of the birefringence 0.047 (tephroite, at 589 nm).", "Measured: static permittivity 8.5 (ceramic, microwave frequency, sintered in N2)."], "ground_state": {"method": "r²SCAN+U", "program": "dft", "energy_above_hull_meV_per_atom": 0, "magnetic_order": "antiferromagnetic"}, "notes_on_the_results": {"notes": ["Of the 6.37 that the ions add to the mean permittivity, 1.09 comes from the vibration at 277 cm⁻¹ (kinetic energy 48% O, 42% Mn and 10% Si), 0.83 from that at 281 cm⁻¹ (54% Mn and 37% O) and 0.75 from that at 162 cm⁻¹ (79% Mn and 13% O). The polar vibrations' mean frequency, weighted by what each adds and taken over inverse squares, is 235 cm⁻¹.", "The lowest optical vibration's kinetic energy is 76% Mn and 17% O, and the highest one's 54% O and 46% Si.", "The structure's symmetry forbids piezoelectricity.", "For comparison, the crystal was relaxed again and calculated wholly in PBEsol, with a U of 3.9 eV on Mn. Its volume there is 0.3% larger. That gives a mean electronic permittivity of 3.59 and a static one of 10.2, with the lowest vibration at 49 cm⁻¹. That relaxation, and any run in PBEsol with phonons or Berry phases, count in this record's times, but not in its values."]}, "run_times": {"this_property": ["r²SCAN+U finite-difference Γ-point phonons with their ground state (28 atoms, 48 k-points, spin-polarised): 25 min on 16 vCPUs (AMD EPYC).", "r²SCAN+U single point with Berry-phase polarisation, 26 runs (28 atoms, 90 k-points, spin-polarised): 1.9 to 4.4 min each on 16 vCPUs (AMD EPYC), summing to 83 min.", "HSE06 single point (28 atoms, 18 k-points, spin-polarised): 51 s on 16 vCPUs (AMD EPYC).", "HSE06 DFPT permittivity and Born charges with their ground state (28 atoms, 18 k-points, spin-polarised): 14 min on 32 vCPUs (AMD EPYC).", "PBEsol+U single point (28 atoms, 36 k-points, spin-polarised): 24 s on 4 vCPUs (AMD EPYC).", "PBEsol+U single point (28 atoms, 120 k-points, spin-polarised): 17 s on 16 vCPUs (AMD EPYC).", "PBEsol+U relaxation (28 atoms, 36 k-points, spin-polarised, 5 steps): 15 s on 16 vCPUs (AMD EPYC).", "PBEsol+U single point with band energies, 2 runs (28 atoms, 120 k-points, spin-polarised): 25 s (bands at 20 k-points) and 35 s (bands at 89 k-points) on 16 vCPUs (AMD EPYC).", "PBEsol+U DFPT Γ-point phonons, permittivity and Born charges with their ground state (28 atoms, 48 k-points, 192-point k-mesh for the field's response in a reduced basis, spin-polarised): 40 min on 16 vCPUs (AMD EPYC).", "Together these used 48 vCPU-hours."]}}